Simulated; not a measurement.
{"fragment": "RuCl2(CO)", "formula": "RuCOCl2", "covered_by": "I*, 5 in the cell, or 4.9 a nm²", "face": "Ru(0001)", "about": "Part of a network of reactions for the thermal atomic layer deposition of Ru on itself. The slab was cut from the crystal at rev-vdW-DF2's lattice (a = 2.711, c = 4.276 Å), and is 6.4 Å thick, with its lowest 50% of atoms held. In rev-vdW-DF2's tests of this slab with Cl, CO and an adatom, a finer k-mesh than the energies' moved an energy of adsorption by up to 0.01 eV (0.5%), a wider cell (where the site was the same) by 0.01 eV (0.6%), and more held layers by 0.07 eV (3.3%), where the percentages are of those energies' mean size.", "method": "Plane-wave PAW DFT in our DFT code. rev-vdW-DF2 made the structures and vibrations, from starts that learned potentials proposed, and r²SCAN+rVV10, optB88-vdW and RPBE are single points on those structures. optB88-vdW is close kin to rev-vdW-DF2, so their agreement shows little. RPBE has no dispersion, so it binds large fragments too weakly, to the slab and to each other. A star marks what is adsorbed. Energies are electronic, with no zero-point energy unless they say so. PET-MAD ran with D3 dispersion. The slab is Ru64, with its lowest 32 atoms held, in a cell of 1.02 nm² by 25 Å, with a dipole correction. Its k-mesh is 2×2 shifted for structures and 3×3 shifted for energies, which are extrapolated from a Gaussian smearing of 0.2 eV. Each energy had a search for lower electronic states. rev-vdW-DF2's also tested for a magnet, and the other methods have spin only where it found one. In a bond or a structure the slab's atoms are marked (s) and the layer's (l), and z is from the slab's highest atom under the layer alone. Atoms count as bonded within 1.22 times the sum of their covalent radii plus 0.1 Å, and hollows of different stacking aren't told apart. Wavenumbers are with the slab held still, so by the reduced mass the stretch of a bond to one of its atoms is too low, by up to about half where that atom is much the lighter. The layer is held still too, so the stretch of a heavy atom's bond to one of its light atoms can be several times too low. The layer's copies are spectators, and whatever the equation names is added to them. Every structure has that same count, which stay whole on the slab but are arranged anew, and its energy is taken against the layer alone, as its own search arranged it, which needn't be the lowest way. What is added can squeeze the spectators into the rest of a small cell, which can cost more than on a wide face at this coverage. Only a metal atom that is added, bare or in a complex, may bond to spectators, and not if one of its ligands is their like. Any other bond to one counts as another species, and so as another step. Whether such a layer would form, or last at a process's temperature, isn't tested here.", "the_layer_alone_in_rev-vdW-DF2": {"copies_by_their_bonds": {"I to 3 Ru": 4, "I to 2 Ru": 1}}, "known_errors": ["Against 9 binding energies of H, O and small molecules on Ru, Rh and Ir, derived from measurements, the mean absolute error was 0.33 eV (29% of the mean size) in rev-vdW-DF2, 0.49 (43%) in r²SCAN+rVV10, 0.33 (29%) in optB88-vdW and 0.29 (25%) in RPBE. In rev-vdW-DF2, all of them were too strong. RPBE's error is mostly that of NH₃ and two alkanes, which it binds too weakly or not at all. In rev-vdW-DF2, 7 differences between them of over 0.2 eV (0.61 on average) were 25% off, and 100% had the right sign. So rev-vdW-DF2 missed our pass mark (0.2 eV and 25%, with differences under 50% off and 85% right in sign). Trends between faces are barely tested. No measured case had a halogen, a precursor or a large ligand, or was on Mo or a compound.", "In all 26 whole reactions that were checked against tabulated enthalpies (of metal halides, carbonyls and RuO₄), all four methods put the way from the gaseous precursor to the film too far uphill, by a mean 1.6 to 1.9 eV a molecule (47% to 57% of the mean size). Their spread doesn't show this error, and how it's shared among the steps is unknown.", "That check is of clean faces. Among spectators only two values were checked, water's binding among O on Ru and CO's barrier to burning among O on Rh (with 0.44 of a layer, against the measured 0.5), and the mean absolute error was 0.18 eV (20% of the mean size) in rev-vdW-DF2, 0.33 (37%) in r²SCAN+rVV10, 0.18 (21%) in optB88-vdW and 0.27 (30%) in RPBE. These are too few for a pass.", "A lower arrangement may exist. A fragment that is no step's reactant has seldom had such a start.", "Of 161 random states and tops on covered faces, a search twice as long from another seed found one lower by over 0.1 eV for 29 (18%), by 1.12 eV at most, and only a higher one for 25. It found one for 1 of the 2 that had none.", "In 14 random cases with no spin in the narrower cells, VASP's r²SCAN+rVV10 gave the saddles' heights over their two ends within 0.008 eV of this program's on average (1.0% of their mean size), and 0.04 eV at worst."], "search": "The learned potential PET-MAD relaxed 56 starts, and then 48 changes to the lowest. Some were set aside, as two spectators came within bonding distance (2 starts); a spectator rose out of contact with the slab (1 start). Another learned potential relaxed the lowest again. DFT relaxed 3 of the proposed structures.", "reaction": "Ru(solid) + CH4(g) + H2O(g) + 2 HCl(g) → RuCl2(CO)* + 4 H2(g)", "its_energy_eV": {"covered": {"rev-vdW-DF2": 0.13, "r²SCAN+rVV10": 0.08, "optB88-vdW": -0.12, "RPBE": 1.66, "range": "1.78 eV, 358% of their mean size (0.25 eV without RPBE)", "signs": "differ"}, "clean": {"rev-vdW-DF2": -0.58, "r²SCAN+rVV10": -0.71, "optB88-vdW": -0.71, "RPBE": 0.87}}, "rise_from_the_clean_face_eV": {"rev-vdW-DF2": 0.71, "r²SCAN+rVV10": 0.8, "optB88-vdW": 0.59, "RPBE": 0.79, "range": "0.21 eV, 29% of their mean size (0.21 eV without RPBE)", "signs": "agree"}, "in_rev-vdW-DF2": {"bonded": "Ru to 2 Ru; Cl to 1 Ru (×2); Ru to a spectator's I (×2)", "bonded_on_the_clean_face": "Ru to 3 Ru; C to 3 Ru; O to 1 Ru; Cl to 1 Ru (×2)", "bonds_to_the_slab_Å": {"Ru1–Ru(s)": [2.86, 2.89], "Cl4–Ru(s)": [2.4], "Cl5–Ru(s)": [2.4]}, "own_bonds_Å": {"Ru1–C2": 1.86, "C2–O3": 1.16, "Ru1–Cl4": 2.39, "Ru1–Cl5": 2.4}, "bader_charge_e": -0.6, "bader_charges_e": {"Ru1": 0.56, "C2": 0.89, "O3": -1.11, "Cl4": -0.47, "Cl5": -0.47}, "work_function_eV": {"the_layer_alone": 4.36, "with_it": 4.91}, "wavenumbers_cm-1": "52 57 77 113 119 125 161 223 234 268 286 436 484 496 1952", "to_the_nearest_spectators_Å": ["Ru1–I(l) 2.77", "Ru1–I(l) 2.79", "Cl5–I(l) 3.79"], "structure_Å": "Ru1 0.00 0.00 2.53; C2 0.03 -0.01 4.39; O3 0.06 -0.02 5.55; Cl4 -2.22 0.88 2.40; Cl5 2.21 -0.91 2.39; Ru(s) 0.73 1.06 -0.03; Ru(s) -0.61 -1.25 0.00; Ru(s) -1.99 1.07 0.02; Ru(s) 2.11 -1.25 0.01; I(l) 0.76 2.65 2.30; I(l) -0.82 -2.66 2.34; I(l) 2.57 -4.68 2.30"}, "doubts": ["Some of these results are doubtful; see the notes after them."], "notes_on_the_results": {"doubts": ["In rev-vdW-DF2 1 of 5 starts of RuCl2(CO)* on the clean face didn't stay as they were. The lowest of those became RuCl(CO)* + Cl*, 0.30 eV below the given state, which may be short-lived."]}, "run_times": ["a search for a fragment's layers with the learned potential PET-MAD (74 atoms): 681 s on 16 vCPUs (AMD EPYC).", "anneals by molecular dynamics, and relaxations with a learned potential, and not DFT (69 atoms): 105 s on one shared H100.", "relaxations with a learned potential, and not DFT, 2 runs (69 to 74 atoms): 1 to 2 s each on one shared H100.", "rev-vdW-DF2 relaxation of a slab in our DFT code, 7 runs (69 to 74 atoms): 34 to 650 s each on 16 vCPUs (AMD EPYC, Intel Xeon).", "rev-vdW-DF2 single point on a slab in our DFT code, with a search for lower electronic states, 4 runs (69 to 74 atoms): 26 to 767 s each on 16 vCPUs (AMD EPYC, Intel Xeon).", "a search for a fragment's poses with the learned potential PET-MAD (69 atoms): 765 s on 16 vCPUs (AMD EPYC).", "a search for a fragment's poses among spectators with the learned potential PET-MAD (74 atoms): 352 s on 16 vCPUs (AMD EPYC).", "r²SCAN+rVV10 single point on a slab in our DFT code, with a search for lower electronic states, 2 runs (69 to 74 atoms): 163 to 590 s each on 16 vCPUs (AMD EPYC).", "optB88-vdW single point on a slab in our DFT code, with a search for lower electronic states, 2 runs (69 to 74 atoms): 63 to 142 s each on 16 vCPUs (Intel Xeon).", "RPBE single point on a slab in our DFT code, with a search for lower electronic states, 2 runs (69 to 74 atoms): 62 s each on 16 vCPUs (AMD EPYC).", "rev-vdW-DF2 force constants of an adsorbate by finite differences in our DFT code (74 atoms): 753 s on 16 vCPUs (AMD EPYC)."]}